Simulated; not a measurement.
{"property": "how strain changes a hop's barrier", "host": "zinc-blende ZnS", "formula": "ZnS", "defect": "an interstitial Ti", "symbol": "Ti_i", "method": "Plane-wave PAW DFT, in a supercell of 256 sites with one k-point away from Γ, Gaussian smearing of 0.01 eV and no symmetry, at 0 K and without vibrations, dispersion or spin–orbit coupling. The starts are the lowest form and the highest saddle of the lowest path for long-range travel that a search with elastic bands had found in r²SCAN, without strain and with an older build. r²SCAN relaxed the atoms to 0.005 eV/Å without strain, and to 0.01 at each strain of the series. The saddle, to twice those forces, came from a minimum-mode search that tested its curvature and order once but not its ends, and was mostly followed by relaxations across that mode and our own Newton steps along it. HSE06 and PBEsol each moved the atoms again, without strain. Each method has its own lattice and elastic constants, and its cutoff's middle is 450 eV in r²SCAN, 390 eV in HSE06 and 390 eV in PBEsol. Each relaxed cell was searched for lower electronic states, with an open shell's net spin held. A strained one starts from the unstrained structure and magnetic order, so another form may come lower under strain. Dipoles come from the stress less the perfect supercell's, averaged over the defect's own symmetry. Charged formation energies have Kumagai and Oba's correction, with r²SCAN's static permittivity and its slope in the strain. Their dipoles take the band edge's own slope, in place of the program's estimated offset. A barrier is a plain difference of energies.", "known_error": "This kind missed its check against measurements. The main methods missed five measured migration volumes, all small, by 93% of their mean size on average. Only one was in a host with a gap, germanium, where r²SCAN has the right sign but over twice the size. No saddle's anisotropy was checked. A migration volume can depend on the supercell's size, mostly in oxides and Ge. In r²SCAN a larger supercell changed 13 of 77 migration volumes by over 10% and 0.5 Å³, with a median of 19% among those. Ten of them were among the 32 in oxides, and two among the five in Ge.", "definitions": "Strain and stress are positive in tension. The conventional cell's a lies along x and its b in the plane of x and y, and tensors are listed as xx, yy, zz, yz, xz and xy. The elastic dipole is minus the formation energy's slope in the strain, with the atoms' chemical potentials fixed. The relaxation volume is that energy's slope in the pressure, where 1 Å³ is 6.24 meV/GPa. It's the crystal's change of volume at a fixed number of sites. An atom's listed neighbours are only its nearest, and may leave out bonds that are over about a tenth longer. A charged defect's values depend on where its electrons go, and have the Fermi level tied to the valence band's top unless they name the conduction band. Where a strain splits either edge, dipoles and slopes take its mean. The barrier is the saddle's energy over the lowest form's, which needn't lie beside it, and leaves out the defect's formation. The migration dipole is the saddle's less the mean over the lowest form's orientations, and a positive migration volume means that pressure raises the barrier. Under biaxial strain the crystal is a film on the named plane with a free face, and under uniaxial stress a bar along the named direction with free sides, both by linear elasticity. Planes or directions that are alike in r²SCAN are listed apart where another method tells them apart. They may be alike only by chance. Otherwise that method's state has less symmetry, or a slight distortion was averaged away in r²SCAN, and then which of them is singled out is arbitrary. Slopes are for the printed orientation under each equivalent plane or direction. The series takes at each sign the one that lowers the energy most, as if the defect could turn, and does so for the form and the saddle separately, so it gives the easiest copy of this hop, which needn't be enough for long-range travel. The barrier's slopes hold only while a strain splits the lowest form's orientations by less than kT.", "notes": ["By the search, a change of spin on the way could lower the barrier.", "This charge needn't be the stable one at a given Fermi level."], "host_crystal": {"space_group": "F-43m", "a_b_c_Å": {"r²SCAN": [5.39, 5.39, 5.39], "HSE06": [5.425, 5.425, 5.425], "PBEsol": [5.357, 5.357, 5.357]}, "volume_per_atom_Å3": {"r²SCAN": 19.58, "HSE06": 19.96, "PBEsol": 19.21}, "bulk_modulus_GPa": {"r²SCAN": 79, "HSE06": 75, "PBEsol": 79}, "elastic_constants_in_r²SCAN_GPa": {"C11": 107, "C12": 64, "C44": 50}, "band_gap_eV": {"r²SCAN": 2.71, "HSE06": 3.28, "PBEsol": 2.09}, "gap_under_pressure_meV_per_GPa": {"r²SCAN": 58.5, "HSE06": 63.2, "PBEsol": 54.6}}, "lowest_form": {"charge": 1, "net_spin_μB": 3, "structure_in_r²SCAN": {"point_group_within_0.04_Å": "-43m", "in_words": "One Ti lies between the sites, with 4 Zn at 2.61 Å and 6 S at 2.68 Å. The largest moments, in μB, are 1.98 on Ti.", "nearest_atoms_Å": ["Ti 0.00 0.00 0.00", "Zn 1.51 1.50 1.51", "Zn 1.51 -1.51 -1.51", "Zn -1.51 1.50 -1.51", "Zn -1.51 -1.51 1.51", "S 0.00 0.00 2.68", "S 0.00 0.00 -2.68", "S 0.00 -2.68 0.00", "S 2.68 0.00 0.00", "S -2.68 0.00 0.00", "S 0.00 2.68 0.00"]}, "Bader_charges_and_volumes_in_r²SCAN": "Ti +1.12 e and 11.8 Å³; the perfect host's S -0.97 e and 26.1 Å³; the perfect host's Zn +0.97 e and 13.1 Å³", "elastic_dipole_eV": {"r²SCAN": [7.6, 7.6, 7.6, 0.0, 0.0, 0.0], "HSE06": [6.8, 6.8, 6.8, 0.0, 0.0, 0.0], "PBEsol": [6.7, 6.7, 6.7, 0.0, 0.0, 0.0]}, "relaxation_volume_Å3": {"r²SCAN": 15.5, "HSE06": 14.4, "PBEsol": 13.7}, "relaxation_volume_with_the_Fermi_level_at_the_conduction_band_Å3": {"r²SCAN": 24.8, "HSE06": 24.6, "PBEsol": 22.4}}, "saddle": {"charge": 1, "net_spin_μB": 3, "structure_in_r²SCAN": {"point_group_within_0.04_Å": "m", "in_words": "One Ti lies between the sites, with 2 S at 2.37 Å, 1 Zn at 2.50 Å, 1 S at 2.56 Å and 2 Zn at 2.79 Å. One Zn has 2 S at 2.18 to 2.31 Å and 1 Ti at 2.50 Å, and lies 0.65 Å from a site of Zn, which in the perfect crystal has 4 neighbours at a mean 2.33 Å. The host's other largest moves are S by 0.40 Å, S by 0.38 Å, S by 0.38 Å and Zn by 0.35 Å. The largest moments, in μB, are 1.94 on Ti, 0.30 on Zn, 0.10 on S and 0.10 on S.", "nearest_atoms_Å": ["Zn -1.14 0.36 -0.36", "Ti 1.14 -0.36 0.36", "S -2.15 1.73 -1.73", "S -1.89 -1.18 1.18", "S 0.96 1.74 1.44", "S 0.96 -1.44 -1.74", "S 3.42 -1.17 1.17", "Zn 2.25 0.30 2.83", "Zn 2.25 -2.83 -0.30"]}, "Bader_charges_and_volumes_in_r²SCAN": "Ti +1.18 e and 13.6 Å³; Zn +0.60 e and 17.1 Å³", "elastic_dipole_eV": {"r²SCAN": [12.6, 13.9, 13.9, 3.4, 1.9, -1.9], "HSE06": [12.4, 13.3, 13.3, 3.4, 1.8, -1.8], "PBEsol": [10.8, 13.2, 13.2, 2.5, 2.1, -2.1]}, "relaxation_volume_Å3": {"r²SCAN": 27.5, "HSE06": 27.7, "PBEsol": 25.2}, "relaxation_volume_with_the_Fermi_level_at_the_conduction_band_Å3": {"r²SCAN": 36.9, "HSE06": 37.9, "PBEsol": 34.0}}, "hop": {"largest_moves_between_its_ends": "Ti by (-1.2, -1.5, 1.5) Å", "barrier_eV": {"r²SCAN": 1.48, "HSE06": 1.39, "PBEsol": 1.56}, "migration_dipole_eV": {"r²SCAN": [5.0, 6.3, 6.3, 3.4, 1.9, -1.9], "HSE06": [5.6, 6.5, 6.5, 3.4, 1.8, -1.8], "PBEsol": [4.0, 6.5, 6.5, 2.5, 2.1, -2.1]}, "migration_volume_Å3": {"r²SCAN": 12.0, "HSE06": 13.3, "PBEsol": 11.5}, "slopes_of_the_barrier": {"meV_per_%_of_biaxial_strain": {"(0 0 1), (0 1 0)": {"r²SCAN": -38, "HSE06": -44, "PBEsol": -26}, "(1 0 0)": {"r²SCAN": -67, "HSE06": -65, "PBEsol": -81}}, "meV_per_%_of_strain_under_uniaxial_stress": {"[1 1 0], [1 0 -1]": {"r²SCAN": -1, "HSE06": -5, "PBEsol": 7}, "[1 -1 0], [1 0 1]": {"r²SCAN": -38, "HSE06": -40, "PBEsol": -34}, "[0 1 1]": {"r²SCAN": -67, "HSE06": -66, "PBEsol": -66}, "[0 1 -1]": {"r²SCAN": -1, "HSE06": 0, "PBEsol": -17}}}, "classical_rates_with_an_assumed_prefactor_of_1e13_per_s": {"at_400_°C": {"log10_of_hops_per_s": {"r²SCAN": 1.9, "HSE06": 2.6, "PBEsol": 1.3}, "factor_at_1_GPa_of_pressure": {"r²SCAN": 0.27, "HSE06": 0.24, "PBEsol": 0.29}, "range_of_the_methods_in_decades": 1.3}}}, "agreement_of_the_methods": "Each of the defect's volumes and slopes has 3 methods. Of the 10 that aren't close to zero, they differ on the sign of 1 (the uniaxial slope for the barrier on [0 1 -1]), and their range is a median 12% of the largest size.", "series_in_r²SCAN": {"hydrostatic_pressure": {"volume_change_%": [-1.5, 0.0, 1.5], "pressure_GPa": [1.22, 0.0, -1.14], "lowest_form": {"mean_distance_from_Ti_to_its_4_nearest_Zn_Å": [2.6, 2.609, 2.618]}, "saddle": {"mean_distance_from_Ti_to_its_3_nearest_S_Å": [2.422, 2.433, 2.444]}, "barrier_eV": [1.569, 1.48, 1.392]}, "biaxial_strain_on_(0 0 1)_unless_another_is_named": {"strain_%": [-2.0, -1.0, 0.0, 1.0, 2.0], "stress_GPa": [-2.03, -0.98, 0.0, 0.92, 1.78], "volume_change_per_unit_strain": 0.8, "lowest_form": {"mean_distance_from_Ti_to_its_4_nearest_Zn_Å": [2.599, 2.604, 2.609, 2.614, 2.619]}, "saddle": {"plane": ["(0 0 1)", "(0 0 1)", null, "(1 0 0)", "(1 0 0)"], "mean_distance_from_Ti_to_its_3_nearest_S_Å": [2.418, 2.425, 2.433, 2.434, 2.435]}, "barrier_eV": [1.534, 1.513, 1.48, 1.409, 1.331]}, "uniaxial_stress_along_[1 1 0]_unless_another_is_named": {"strain_%": [-1.0, 0.0, 1.0], "stress_GPa": [-0.99, 0.0, 0.96], "volume_change_per_unit_strain": 0.41, "lowest_form": {"mean_distance_from_Ti_to_its_4_nearest_Zn_Å": [2.606, 2.609, 2.612]}, "saddle": {"direction": ["[1 1 0]", null, "[0 1 1]"], "mean_distance_from_Ti_to_its_3_nearest_S_Å": [2.43, 2.433, 2.436]}, "barrier_eV": [1.477, 1.48, 1.413]}}, "run_times": ["r²SCAN relaxation and search for lower states of the perfect supercell, in the DFT code (256 atoms): 191 s on 32 vCPUs (AMD EPYC).", "r²SCAN relaxation and search for lower states, in the DFT code (257 atoms): 447 s on 32 vCPUs (AMD EPYC 9755).", "r²SCAN relaxations and searches for lower states under strain of the perfect supercell, in the DFT code, 5 runs (256 atoms): 377 to 923 s each on 32 vCPUs (AMD EPYC, Intel Xeon).", "r²SCAN relaxations and searches for lower states under strain, in the DFT code (257 atoms): 3,083 s on 32 vCPUs (AMD EPYC 9755).", "r²SCAN saddle search and search for lower states, in the DFT code (257 atoms): 5,112 s on 32 vCPUs (AMD EPYC 9755).", "r²SCAN saddle searches and searches for lower states under strain, in the DFT code (257 atoms): 6,370 s on 32 vCPUs (AMD EPYC 9755).", "HSE06 relaxation and search for lower states of the perfect supercell, in the DFT code (256 atoms): 50 s on one H200.", "HSE06 relaxation and search for lower states, in the DFT code (257 atoms): 63 s on one H100.", "HSE06 saddle search and search for lower states, in the DFT code (257 atoms): 149 s on one H100.", "PBEsol relaxation and search for lower states of the perfect supercell, in the DFT code (256 atoms): 278 s on 16 vCPUs (Intel Xeon).", "PBEsol relaxation and search for lower states, in the DFT code (257 atoms): 463 s on 16 vCPUs (AMD EPYC 9755).", "PBEsol saddle search and search for lower states, in the DFT code (257 atoms): 1,118 s on 16 vCPUs (AMD EPYC 9755)."]}